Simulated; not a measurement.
{"formula": "In3Te", "space_group": "Pmmn", "property": "electric field gradients and quadrupole couplings", "method": {"name": "r²SCAN+rVV10", "program": "dft", "known_error": "In our tests on 74 crystals, 83 quadrupole couplings of various elements lay typically 10% from the measured ones, and within 25% four times in five, though small ones can be far off."}, "notes": ["The gradients are for atoms at rest. Vzz is the tensor's principal value of largest size. A coupling is the size of eQVzz/h, for the isotope's tabulated quadrupole moment Q (Stone, IAEA, INDC(NDS)-0833, 2021). A site's number counts its element's sites in the structure's order.", "Spin–orbit coupling is left out, which can move the gradients at and beside In and Te. In our tests it moved some heavy elements' by next to nothing, and Bi's in Bi₂Se₃ by over half."], "caution": "Some of these results are doubtful; see the notes after them.", "values": {"sites": {"In1": {"Vzz_1e21_V_per_m2": 2.26, "asymmetry": 0.04, "Vzz_axis": "along b (towards a neighbouring Te)", "isotope": "115In", "quadrupole_coupling_size_MHz": 42.3, "highest_NQR_line_MHz": 7.04}, "In2": {"Vzz_1e21_V_per_m2": 7.43, "asymmetry": 0.39, "Vzz_axis": "at 60° to its shortest bond (to In)", "isotope": "115In", "quadrupole_coupling_size_MHz": 139, "highest_NQR_line_MHz": 22.8}, "Te": {"Vzz_1e21_V_per_m2": 8.4, "asymmetry": 0.23}}}, "structure": {"origin_choice": 2, "cell": {"a": 5.442, "b": 6.397, "c": 6.477}, "sites": [["In", "2a", 0.25, 0.25, 0.1549], ["In", "4e", 0.25, 0.001, 0.6223], ["Te", "2b", 0.25, 0.75, 0.0941]], "relaxed_in": "r²SCAN+rVV10", "starting_structure": "a calculated one from the Alexandria database"}, "ground_state": {"method": "r²SCAN+rVV10", "program": "dft", "energy_above_hull_meV_per_atom": 137, "magnetic_order": "none"}, "notes_on_the_results": {"notes": ["By Löwdin's projections, In1's p orbital along the axis of Vzz holds 0.50 electrons, and the two across it 0.52 each on average; In2's p orbital along the axis of Vzz holds 0.45 electrons, and the two across it 0.55 each on average. These counts move charge from anions to cations, so they compare only between sites with like neighbours, and to about 0.03 electron. In our tests an imbalance of under 0.2 electron followed the gradient poorly.", "At Te, a coarser mesh of k-points may change the gradient by up to a quarter, or by 0.04 × 10²¹ V/m² where it is small."]}, "run_times": {"this_property": ["r²SCAN+rVV10 single point with electric field gradients, 2 runs (8 atoms): 8 s (784 k-points) and 28 s (1,782 k-points) on 16 vCPUs.", "r²SCAN+rVV10 single point (8 atoms, 420 k-points): 16 s on 16 vCPUs (Intel Xeon).", "Together these used 14 vCPU-minutes."]}}